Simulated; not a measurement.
{"material": "amorphous SiO₂/largely crystalline HfO₂ with an oxide layer of 50% Be and 50% La, at 3.6×10¹⁴ cations/cm²", "family": "thinner and thicker dipole layers between amorphous silica and largely crystalline hafnia", "design": {"dopant": "La", "codopant": "Be", "share": 50, "cations": 4}, "added_cations_1e14_per_cm2": {"Be": 1.81, "La": 1.81}, "method": "Learned potentials made this structure. NEP89 quenched the two films, and PET-MAD relaxed them, and then, with every mass set to 25 u, melted the middle of the stack at 5000 K, held it at 3200 K for 4.5 ps, cooled it to 1400 K in 9 ps and then to 100 K, and relaxed it. r²SCAN at 500 eV (PAW, Γ point, dipole correction) then relaxed it for up to 12 steps, towards 0.12 eV/Å. Atoms tagged 0 stayed where the potentials put them, and those tagged 2 moved as one body. The undoped stacks' and crystalline oxides' values were calculated beforehand in the DFT code, with the same PAW files. A threshold shift is the vacuum step of a blank, which is the same stack with a layer of HfO₂, less this stack's. The blank's layer has as many cations as this one. What HSE06 adds to the blank is taken from a blank with eight. No cell was tested for whether bonds still join the silica to the hafnia.", "check_against_measurements": "At this dose the method failed its check. With La, Al and Y, mean shifts from the blank were 0.165 V off, where predicting no shift gives 0.166, though the three came out in the measured order. From the stack with no layer, which wasn't the check's zero, they were 0.05 V off. The measured values were interpolated or scaled from other doses, and the other elements and quantities are unchecked at this one. No measured shift was compared for Be. Measured with La alone, in other stacks: −55 mV for each 10¹⁴/cm² (Suarez-Segovia et al., IEEE Electron Device Letters), and −0.35 V from a cap of unknown dose (Sato et al., VLSI Symposium 2008).", "limits": "There is no silicon channel, gate metal or fixed charge, and the layer was put at the interface by hand. The potentials have no explicit long-range electrostatics. PET-MAD's energies favour large dipoles more than r²SCAN's do, so it probably exaggerates differences between layers. The slab's free faces can set its gap. The melt's height is fixed by an assumed volume for each oxide, which the added thickness mostly repeats.", "note": "This is one small glass. Its step scatters from glass to glass by 0.6 to 1.2 V, depending on the layer, so only the mean of many is a prediction. A state's shares are as the DFT code divides it among the atoms, and another division would give other shares.", "zero_of_the_shifts": "The blank only adds HfO₂ to HfO₂, which should shift nothing, yet its vacuum step lies 0.21 ± 0.05 V from that of the stack with no layer, for an unknown cause. So the zero of these shifts is unsure by about that much, and those from the blank were mostly more negative than the measured ones.", "threshold_shift_of_all_cells_V": {"mean": -0.301, "standard_error": 0.077, "cells": 127, "mean_from_the_stack_with_no_layer": -0.089}, "r2SCAN": {"vacuum_step_hafnia_less_silica_eV": -1.353, "slab_gap_eV": 4.542, "highest_filled_state_shares": {"O": 0.95, "Si": 0.0, "Hf": 0.04, "Be": 0.0, "La": 0.0}, "lowest_empty_state_shares": {"O": 0.39, "Si": 0.0, "Hf": 0.56, "Be": 0.0, "La": 0.05}, "threshold_shift_V": 0.27, "largest_force_left_eV_per_angstrom": 0.074, "dopants": {"Be": {"effective_coordination_number": 2.96, "oxygen_bond_angstrom": 1.534, "share_of_its_oxygens_on_Si": 0.5, "share_of_its_oxygens_on_Hf": 0.5}, "La": {"effective_coordination_number": 5.68, "oxygen_bond_angstrom": 2.492, "share_of_its_oxygens_on_Si": 0.62, "share_of_its_oxygens_on_Hf": 0.46}}, "Si_O_Si_bridges": 44, "oxygens_on_one_Si": 8, "O_O_bonds": 0}, "structure_from_the_learned_potentials": {"cell_angstrom": [10.5, 10.5, 28.0], "elements": "O O Si Si Si Si O Si O O O Si O O O O O O O O Si Si Si Si O O O O O O O Si O O O O O O Si O Si O O O Si Si Si Si O O Si Si Si O O O Si O O O O O O Si Si Si O O O O O O Hf O O O Hf O Hf O O Hf Hf O Hf O O O O Hf O Hf Hf O O O O O O O O O O O O O O O O Hf O O Hf Hf O Hf O O O O Hf Hf Hf O Hf Hf Hf Hf O O O O O O Hf O O O O Hf Hf O O Hf Be O O O Be La O La O", "tags": "010000111110011101010010010000100010011011011011111011111011000100110000112111222221222122211122112221212111111212222112121212211211222112112121111111111", "positions_angstrom": [[1.488, 1.186, 7.198], [3.626, 1.35, 10.346], [5.208, 3.607, 6.542], [2.001, 6.512, 8.763], [0.108, 1.765, 7.892], [2.524, 10.424, 6.972], [9.246, 3.167, 11.382], [8.754, 10.466, 11.949], [3.83, 2.551, 12.748], [2.744, 0.313, 12.681], [5.299, 9.32, 12.846], [10.142, 4.735, 8.192], [2.964, 9.984, 8.491], [9.129, 9.082, 11.111], [4.502, 9.407, 10.33], [8.04, 10.322, 13.38], [0.076, 7.246, 5.398], [8.067, 7.659, 13.409], [6.92, 10.474, 6.411], [4.683, 7.128, 11.884], [5.449, 0.636, 6.744], [6.545, 5.991, 6.684], [4.064, 5.636, 11.752], [3.738, 6.014, 6.407], [5.057, 3.62, 8.158], [6.783, 3.984, 10.21], [7.717, 6.801, 5.928], [5.443, 2.107, 6.065], [2.614, 6.814, 5.574], [1.752, 9.341, 6.04], [1.885, 7.2, 10.232], [5.653, 4.68, 9.222], [9.348, 0.839, 7.383], [1.266, 7.563, 7.767], [6.695, 8.26, 10.666], [9.539, 5.99, 7.372], [3.376, 6.123, 7.992], [2.03, 8.181, 12.742], [8.296, 4.332, 10.718], [9.103, 8.836, 6.513], [5.297, 8.574, 11.439], [0.084, 1.739, 9.507], [10.342, 3.314, 7.412], [10.068, 0.87, 12.013], [4.139, 3.641, 13.974], [9.23, 7.217, 6.328], [2.862, 1.636, 11.781], [7.98, 9.004, 14.359], [4.479, 5.08, 10.294], [9.088, 4.62, 9.366], [10.468, 2.132, 11.081], [4.172, 0.146, 9.37], [1.512, 6.974, 11.843], [6.346, 5.642, 15.388], [8.178, 5.568, 11.748], [10.478, 6.622, 12.286], [8.996, 6.335, 12.946], [7.96, 9.428, 8.608], [1.489, 2.477, 11.531], [7.555, 0.344, 10.861], [6.523, 4.466, 6.116], [3.907, 4.44, 5.979], [3.986, 0.092, 6.225], [7.788, 9.336, 10.18], [1.427, 7.761, 6.15], [8.323, 10.082, 7.181], [5.355, 2.932, 14.773], [2.478, 5.647, 12.072], [5.176, 6.732, 6.217], [1.083, 5.178, 8.803], [6.45, 5.825, 8.334], [5.37, 0.556, 8.364], [7.729, 1.796, 18.476], [2.88, 4.012, 14.909], [7.73, 4.153, 20.779], [2.327, 8.018, 18.067], [6.072, 9.496, 17.393], [9.506, 5.488, 18.972], [7.731, 7.934, 22.158], [0.736, 6.687, 20.577], [4.231, 4.158, 20.789], [5.981, 5.269, 21.062], [4.229, 7.937, 22.164], [9.808, 8.038, 18.38], [5.981, 0.025, 21.071], [0.731, 4.158, 20.788], [9.48, 1.388, 22.551], [6.003, 2.822, 18.649], [2.48, 1.393, 22.558], [4.23, 2.689, 22.182], [5.981, 1.39, 22.548], [0.813, 6.741, 18.505], [7.775, 6.858, 18.457], [9.535, 2.802, 18.735], [2.481, 9.085, 22.595], [2.481, 3.837, 22.602], [2.413, 2.794, 18.601], [2.934, 9.53, 14.9], [9.477, 3.833, 22.6], [0.734, 9.412, 20.778], [4.223, 1.44, 20.595], [8.352, 5.819, 16.814], [2.479, 6.642, 22.542], [4.397, 0.42, 16.819], [7.729, 1.435, 20.593], [7.775, 3.282, 16.895], [4.061, 5.696, 16.738], [7.716, 8.382, 17.223], [9.3, 9.116, 15.261], [5.902, 4.215, 16.904], [7.693, 0.404, 17.017], [4.219, 6.688, 20.578], [9.369, 9.628, 17.195], [0.733, 7.935, 22.163], [5.983, 9.081, 22.59], [2.481, 0.031, 21.076], [7.731, 9.408, 20.772], [6.049, 5.518, 18.59], [8.975, 5.465, 14.291], [4.229, 9.412, 20.779], [2.704, 9.679, 16.93], [0.73, 2.688, 22.183], [4.24, 1.74, 18.492], [9.482, 6.638, 22.53], [0.765, 1.591, 18.41], [9.481, 5.269, 21.062], [2.48, 5.275, 21.067], [4.217, 6.88, 18.36], [5.938, 0.295, 18.965], [5.984, 3.835, 22.601], [4.218, 3.157, 17.034], [2.596, 0.266, 18.825], [5.979, 6.641, 22.529], [0.732, 1.44, 20.596], [7.731, 2.686, 22.179], [2.56, 5.534, 18.917], [9.491, 0.314, 18.93], [9.479, 9.078, 22.588], [0.795, 0.002, 16.971], [9.593, 4.216, 17.292], [9.482, 0.025, 21.072], [4.441, 8.325, 16.803], [7.729, 6.681, 20.575], [2.437, 4.174, 16.939], [7.898, 5.715, 15.336], [4.681, 4.96, 13.112], [5.914, 8.011, 18.814], [6.498, 9.123, 15.129], [2.392, 9.482, 13.402], [4.844, 7.182, 14.7], [0.772, 5.511, 16.938], [4.89, 0.562, 14.259], [0.677, 2.952, 16.789]]}, "structure_after_r2SCAN": {"cell_angstrom": [10.5, 10.5, 28.0], "elements": "O O Si Si Si Si O Si O O O Si O O O O O O O O Si Si Si Si O O O O O O O Si O O O O O O Si O Si O O O Si Si Si Si O O Si Si Si O O O Si O O O O O O Si Si Si O O O O O O Hf O O O Hf O Hf O O Hf Hf O Hf O O O O Hf O Hf Hf O O O O O O O O O O O O O O O O Hf O O Hf Hf O Hf O O O O Hf Hf Hf O Hf Hf Hf Hf O O O O O O Hf O O O O Hf Hf O O Hf Be O O O Be La O La O", "tags": "010000111110011101010010010000100010011011011011111011111011000100110000112111222221222122211122112221212111111212222112121212211211222112112121111111111", "positions_angstrom": [[1.488, 1.186, 7.198], [3.616, 1.336, 10.304], [5.208, 3.607, 6.542], [2.001, 6.512, 8.763], [0.108, 1.765, 7.892], [2.524, 10.424, 6.972], [9.351, 3.128, 11.347], [8.999, 10.401, 11.873], [4.185, 2.547, 12.512], [3.024, 0.349, 12.788], [5.694, 9.235, 12.792], [10.142, 4.735, 8.192], [2.964, 9.984, 8.491], [9.301, 9.026, 11.0], [4.593, 9.436, 10.354], [8.425, 10.203, 13.353], [0.076, 7.246, 5.398], [8.348, 7.488, 13.36], [6.92, 10.474, 6.411], [4.825, 7.13, 11.849], [5.449, 0.636, 6.744], [6.545, 5.991, 6.684], [4.182, 5.649, 11.748], [3.738, 6.014, 6.407], [5.057, 3.62, 8.158], [6.791, 3.972, 10.219], [7.717, 6.801, 5.928], [5.443, 2.107, 6.065], [2.614, 6.814, 5.574], [1.752, 9.341, 6.04], [2.086, 7.206, 10.202], [5.653, 4.68, 9.222], [9.348, 0.839, 7.383], [1.266, 7.563, 7.767], [6.815, 8.194, 10.581], [9.539, 5.99, 7.372], [3.376, 6.123, 7.992], [2.118, 8.296, 12.644], [8.332, 4.256, 10.698], [9.103, 8.836, 6.513], [5.451, 8.557, 11.374], [0.21, 1.77, 9.5], [10.342, 3.314, 7.412], [10.28, 0.827, 11.926], [4.628, 3.493, 13.774], [9.23, 7.217, 6.328], [3.033, 1.63, 11.807], [8.523, 8.858, 14.266], [4.486, 5.085, 10.275], [9.067, 4.582, 9.332], [10.635, 2.15, 11.075], [4.172, 0.146, 9.37], [1.694, 7.036, 11.796], [7.108, 5.304, 15.247], [8.287, 5.494, 11.73], [10.639, 6.644, 11.999], [9.295, 6.22, 12.792], [7.96, 9.428, 8.608], [1.64, 2.481, 11.604], [7.712, 0.287, 10.9], [6.523, 4.466, 6.116], [3.907, 4.44, 5.979], [3.986, 0.092, 6.225], [7.904, 9.297, 10.17], [1.427, 7.761, 6.15], [8.323, 10.082, 7.181], [5.949, 2.809, 14.398], [2.63, 5.713, 12.149], [5.176, 6.732, 6.217], [1.083, 5.178, 8.803], [6.45, 5.825, 8.334], [5.37, 0.556, 8.364], [8.503, 1.352, 18.295], [3.425, 3.642, 14.817], [8.574, 3.65, 20.578], [3.12, 7.514, 17.897], [6.854, 9.048, 17.225], [10.327, 5.001, 18.782], [8.575, 7.43, 21.957], [1.58, 6.184, 20.375], [5.075, 3.655, 20.587], [6.825, 4.766, 20.861], [5.073, 7.433, 21.962], [10.597, 7.549, 18.128], [6.825, -0.478, 20.869], [1.575, 3.654, 20.587], [10.324, 0.885, 22.35], [6.776, 2.391, 18.441], [3.324, 0.889, 22.357], [5.074, 2.185, 21.981], [6.825, 0.887, 22.347], [1.6, 6.258, 18.314], [8.591, 6.406, 18.25], [10.32, 2.321, 18.561], [3.325, 8.582, 22.394], [3.324, 3.334, 22.4], [3.23, 2.303, 18.451], [3.527, 9.257, 14.785], [10.321, 3.33, 22.399], [1.577, 8.908, 20.577], [5.067, 0.936, 20.394], [9.164, 5.342, 16.641], [3.323, 6.139, 22.34], [5.164, -0.052, 16.673], [8.573, 0.932, 20.392], [8.547, 2.825, 16.685], [4.879, 5.175, 16.592], [8.492, 7.909, 16.964], [9.942, 8.88, 14.995], [6.642, 3.791, 16.687], [8.5, -0.046, 16.864], [5.063, 6.184, 20.376], [10.15, 9.176, 16.984], [1.576, 7.432, 21.962], [6.827, 8.578, 22.389], [3.325, -0.472, 20.875], [8.575, 8.904, 20.571], [6.866, 5.052, 18.392], [9.597, 5.311, 14.056], [5.073, 8.909, 20.577], [3.474, 9.199, 16.808], [1.574, 2.185, 21.982], [5.044, 1.281, 18.308], [10.326, 6.135, 22.329], [1.554, 1.099, 18.232], [10.325, 4.765, 20.861], [3.324, 4.772, 20.866], [5.033, 6.395, 18.172], [6.765, -0.14, 18.78], [6.828, 3.331, 22.4], [5.004, 2.617, 16.761], [3.4, -0.224, 18.65], [6.823, 6.138, 22.328], [1.576, 0.937, 20.394], [8.574, 2.183, 21.978], [3.37, 5.038, 18.72], [10.308, -0.18, 18.734], [10.323, 8.575, 22.387], [1.568, -0.482, 16.808], [10.383, 3.722, 17.111], [10.326, -0.478, 20.87], [5.208, 7.857, 16.628], [8.573, 6.178, 20.373], [3.221, 3.713, 16.843], [8.641, 5.37, 15.206], [4.956, 4.946, 13.02], [6.733, 7.543, 18.62], [7.086, 8.944, 15.073], [2.751, 9.432, 13.399], [5.739, 6.939, 14.471], [1.555, 5.029, 16.76], [5.342, 0.432, 14.228], [1.473, 2.457, 16.65]]}, "run_times": ["melt and quench of 2 cells with the learned potential PET-MAD, 64 runs (153 atoms): 1,815 to 4,744 s each on 4 vCPUs (AMD EPYC, Intel Xeon).", "r²SCAN relaxation, 127 runs (153 atoms): 96 to 649 s each on 16 vCPUs (AMD EPYC, Intel Xeon).", "HSE06 single point, 4 runs (153 atoms): 370 to 755 s each on 16 vCPUs (AMD EPYC, Intel Xeon)."]}